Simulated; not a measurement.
{"series": "Core levels after a step on β-Si₃N₄(0001) with 6.0 NH₂ and 6.0 NH per nm²: SiHCl₃ loses one Cl after another, the first as it arrives from the gas", "what_changes": "the number of ligands already lost", "about": "These values are gathered from the members' own records, and the series may have further members that aren't given here. A pair of members is compared in the methods that have both. The methods disagree on it if two put it in opposite orders, each by more than any stated margin, and it's otherwise too close to tell if one is within that margin. Signs are counted likewise. A percentage is null where the mean size is within the margin. Agreement between methods doesn't show that they're right.", "quantities": [{"quantity": "Si 2p3/2 binding energy from the clean face's vacuum level, in eV", "methods_and_checks": ["Plane-wave PAW DFT in VASP 6.6.1, as the difference of total energies with and without a core hole, corrected on a surface for the hole's periodic images. Each functional takes the same structure, which r²SCAN+rVV10 in our DFT code relaxed, mostly from a learned potential's proposal. Each element's binding energies are tied to one measured line, so the functionals' agreement on their size shows little, and it's their changes between members that test them. The runs have a frozen core, and on our test molecules r²SCAN's 2p shifts of Al, Si, P and S were on average 6 to 7% larger than all-electron PySCF's, by up to 0.6 eV, and some metals' were off by as large a share or more. A small shift whose initial- and final-state parts nearly cancel can be off by a larger one. A member with unlike atoms of an element gives the sort that its note names. Unless the quantity names an element, that atom can be of another element from one member to the next, as the one that binds comes first. Outside metals each face has its own zero, its vacuum level, so a change of binding energy between faces includes that of their potentials, and spectra wouldn't show it as it stands. Members can differ in their site and coverage, and their own records have the known errors."], "members": [{"member": "0", "note": "2p3/2 of Si in Cl2HSi, bonded to H and 2 Cl, and to N of the surface; its sort is unchecked against measurements", "r²SCAN": 106.66, "HSE06": 106.72, "PBEsol": 106.48}, {"member": "1", "note": "2p3/2 of Si in ClHSi, bonded to H and Cl, and to 2 N of the surface; its sort is unchecked against measurements", "r²SCAN": 105.46, "HSE06": 105.51, "PBEsol": 105.32}], "agreement": {"margin": 0.1, "all methods": {"on_each_member's_sign": {"agree": 2, "disagree": 0}, "on_each_pair's_order": {"agree": 1, "disagree": 0}}, "HSE06 against r²SCAN": {"on_each_member's_sign": {"agree": 2, "disagree": 0}, "on_each_pair's_order": {"agree": 1, "disagree": 0}, "mean_difference": 0.055, "mean_absolute_difference_as_percent_of_the_mean_size": 0.1, "mean_absolute_difference_in_changes_between_members_as_percent_of_their_mean_size": 0.8}, "PBEsol against r²SCAN": {"on_each_member's_sign": {"agree": 2, "disagree": 0}, "on_each_pair's_order": {"agree": 1, "disagree": 0}, "mean_difference": -0.16, "mean_absolute_difference_as_percent_of_the_mean_size": 0.2, "mean_absolute_difference_in_changes_between_members_as_percent_of_their_mean_size": 3.3}}}, {"quantity": "Cl 2p3/2 binding energy from the clean face's vacuum level, in eV", "methods_and_checks": ["Plane-wave PAW DFT in VASP 6.6.1, as the difference of total energies with and without a core hole, corrected on a surface for the hole's periodic images. Each functional takes the same structure, which r²SCAN+rVV10 in our DFT code relaxed, mostly from a learned potential's proposal. Each element's binding energies are tied to one measured line, so the functionals' agreement on their size shows little, and it's their changes between members that test them. The runs have a frozen core, and on our test molecules r²SCAN's 2p shifts of Al, Si, P and S were on average 6 to 7% larger than all-electron PySCF's, by up to 0.6 eV, and some metals' were off by as large a share or more. A small shift whose initial- and final-state parts nearly cancel can be off by a larger one. A member with unlike atoms of an element gives the sort that its note names. Unless the quantity names an element, that atom can be of another element from one member to the next, as the one that binds comes first. Outside metals each face has its own zero, its vacuum level, so a change of binding energy between faces includes that of their potentials, and spectra wouldn't show it as it stands. Members can differ in their site and coverage, and their own records have the known errors."], "members": [{"member": "0", "note": "2p3/2 of Cl in Cl2HSi, bonded to Si; its sort is unchecked against measurements", "r²SCAN": 204.24, "HSE06": 204.22, "PBEsol": 204.19}, {"member": "1", "note": "2p3/2 of Cl in ClHSi, bonded to Si; its sort is unchecked against measurements", "r²SCAN": 203.47, "HSE06": 203.44, "PBEsol": 203.44}], "agreement": {"margin": 0.1, "all methods": {"on_each_member's_sign": {"agree": 2, "disagree": 0}, "on_each_pair's_order": {"agree": 1, "disagree": 0}}, "HSE06 against r²SCAN": {"on_each_member's_sign": {"agree": 2, "disagree": 0}, "on_each_pair's_order": {"agree": 1, "disagree": 0}, "mean_difference": -0.025, "mean_absolute_difference_as_percent_of_the_mean_size": 0.0, "mean_absolute_difference_in_changes_between_members_as_percent_of_their_mean_size": 1.3}, "PBEsol against r²SCAN": {"on_each_member's_sign": {"agree": 2, "disagree": 0}, "on_each_pair's_order": {"agree": 1, "disagree": 0}, "mean_difference": -0.04, "mean_absolute_difference_as_percent_of_the_mean_size": 0.0, "mean_absolute_difference_in_changes_between_members_as_percent_of_their_mean_size": 2.6}}}, {"quantity": "shift from the substrate's own line, of a surface atom that the species has changed, in eV", "methods_and_checks": ["Plane-wave PAW DFT in VASP 6.6.1, as the difference of total energies with and without a core hole, corrected on a surface for the hole's periodic images. Each functional takes the same structure, which r²SCAN+rVV10 in our DFT code relaxed, mostly from a learned potential's proposal. Each element's binding energies are tied to one measured line, so the functionals' agreement on their size shows little, and it's their changes between members that test them. The runs have a frozen core, and on our test molecules r²SCAN's 2p shifts of Al, Si, P and S were on average 6 to 7% larger than all-electron PySCF's, by up to 0.6 eV, and some metals' were off by as large a share or more. A small shift whose initial- and final-state parts nearly cancel can be off by a larger one. A member with unlike atoms of an element gives the sort that its note names. Unless the quantity names an element, that atom can be of another element from one member to the next, as the one that binds comes first. Outside metals each face has its own zero, its vacuum level, so a change of binding energy between faces includes that of their potentials, and spectra wouldn't show it as it stands. Members can differ in their site and coverage, and their own records have the known errors."], "members": [{"member": "0", "note": "1s of surface N bonded to H and Si, and to Si of the species; its sort is unchecked against measurements", "r²SCAN": 1.26, "HSE06": 1.26, "PBEsol": 1.19}, {"member": "1", "note": "1s of surface N bonded to H and Si, and to Si of the species; its sort is unchecked against measurements", "r²SCAN": 0.88, "HSE06": 0.86, "PBEsol": 0.8}], "agreement": {"margin": 0.1, "all methods": {"on_each_member's_sign": {"agree": 2, "disagree": 0}, "on_each_pair's_order": {"agree": 1, "disagree": 0}}, "HSE06 against r²SCAN": {"on_each_member's_sign": {"agree": 2, "disagree": 0}, "on_each_pair's_order": {"agree": 1, "disagree": 0}, "mean_difference": -0.01, "mean_absolute_difference_as_percent_of_the_mean_size": 0.9, "mean_absolute_difference_in_changes_between_members_as_percent_of_their_mean_size": 5.3}, "PBEsol against r²SCAN": {"on_each_member's_sign": {"agree": 2, "disagree": 0}, "on_each_pair's_order": {"agree": 1, "disagree": 0}, "mean_difference": -0.075, "mean_absolute_difference_as_percent_of_the_mean_size": 7.0, "mean_absolute_difference_in_changes_between_members_as_percent_of_their_mean_size": 2.6}}}]}